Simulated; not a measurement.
{"formula": "MgZn3", "space_group": "P6_3/mmc", "property": "orbital make-up of the electronic states", "method": {"name": "r²SCAN, with Löwdin's projections of the states", "program": "our DFT code", "known_error": "In our tests on 61 crystals, our DFT code and VASP agreed within 0.05 eV on a centre and 1 point on a share nine times in ten, but another choice of orbitals often changes a share by 10 to 60% of itself, and typically moves a centre by 0.1 eV, or by 0.3 for an early metal's d and 0.7 for a metal's p."}, "notes": ["Our DFT code projects the states on free atoms' orbitals, made orthogonal by Löwdin's method, and our own script averages over energy, so counts and shares are approximate.", "A shell's centre is the mean energy of the middle 80% of its filled states, over all its element's atoms, and its marks are the means around their 10% and 90% points. Its count includes its share of the bonds, so a formally empty shell has one too.", "In our tests against measurement (in arXiv:1505.05245 and arXiv:2007.11150), r²SCAN put the d states of Zn and Cd 1.6 to 3.2 eV too high.", "Energies are from the Fermi level, and states are counted down to −17 eV. A shell may have gaps between its marks, so its centre is a mean and needn't be a level. Weight in a distant band can pull a mark far out, and the centre too.", "Densities of states are of both spins, and are converged to about 5%, except beside narrow peaks and in dips. Those at the Fermi level are averaged over about 0.1 eV, so beside a steep edge they take in its tail."], "caution": "Some of these results are doubtful; see the notes after them.", "values": {"filled_shells": {"Zn 3d": {"electrons_per_atom": 10.0, "centre_eV": -8.08, "lower_mark_eV": -8.6, "upper_mark_eV": -7.6}}, "states_at_the_fermi_level_per_eV_per_atom": 0.25, "mean_states_per_eV_per_atom_in_ranges_from_the_fermi_level": {"−1.5 to 0 eV": 0.2, "−0.3 to 0 eV": 0.22, "0 to 0.3 eV": 0.25, "0 to 1.5 eV": 0.29}, "shares_at_the_fermi_level_percent": {"Zn 3d": 2, "the rest": 98}, "states_at_the_fermi_level_per_eV_per_atom_of_its_element": {"Zn 3d": 0.006}}, "structure": {"cell": {"a": 4.292, "c": 8.08}, "sites": [["Mg", "2c", "1/3", "2/3", 0.25], ["Zn", "2a", 0, 0, 0], ["Zn", "4f", "1/3", "2/3", 0.5882]], "relaxed_in": "r²SCAN", "starting_structure": "a calculated one from the Alexandria database"}, "ground_state": {"method": "r²SCAN", "program": "our DFT code", "energy_above_hull_meV_per_atom": 50, "magnetic_order": "none"}, "notes_on_the_results": {"notes": ["Within 1.5 eV of the Fermi level the density of states, per eV and atom and averaged over about 0.1 eV, is highest (0.33) at +1.15 eV. Within 1.5 eV of the Fermi level it is lowest (0.15) at −0.45 eV.", "The rest of the states lies in shells that aren't named, such as most elements' outer s, or in no orbital, as between the atoms. At the Fermi level it is so large that the named shells are a poor description. Most metals' empty p shells aren't projected on, so their neighbours' counts and shares take in part of that weight.", "The remaining notes are on the crystal's structure and ground state.", "Another structure of this formula, one from Alexandria in space group R-3m, lies 26 meV per atom below the crystal."]}, "run_times": {"this_property": ["Our DFT code, r²SCAN single point with density of states (8 atoms, 500 k-points, 2,592-point k-mesh for the density of states): 46 s on 4 vCPUs (Intel Xeon)."]}}